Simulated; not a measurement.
{"formula": "LaPd2As2", "space_group": "I4/mmm", "property": "relaxed structure and ground state", "method": {"name": "vdW-DF-cx", "program": "VASP 6.6.1", "in_general": "The crystal is relaxed with density functional theory in VASP, a plane-wave PAW code, using vdW-DF-cx, a nonlocal van der Waals functional, with spin. DFT starts from a learned potential's guess (PET-MAD or PET-OMat) where that lies near the starting structure, and from the starting structure too where the guess goes far. A few collinear magnetic orders are tried wherever a moment survives, and the relaxation keeps the starting symmetry unless such an order lowers it. All this is at 0 K, for perfectly ordered crystals, without zero-point energy, spin–orbit coupling or a Hubbard U. VASP gives the energies, forces and stresses, and our own optimiser moves the atoms and the cell, with the stress corrected for the finite cutoff."}, "structure": {"cell": {"a": 4.295, "c": 10.348}, "sites": [["La", "2a", 0, 0, 0], ["Pd", "4d", 0, 0.5, 0.25], ["As", "4e", 0, 0, 0.3793]], "relaxed_in": "vdW-DF-cx", "starting_structure": "a calculated one from the Materials Project", "before_relaxation": {"space_group": "I4/mmm", "cell": {"a": 4.33, "c": 10.443}, "sites": [["La", "2a", 0, 0, 0], ["Pd", "4d", 0, 0.5, 0.25], ["As", "4e", 0, 0, 0.3796]]}}, "values": {"volume_Å3_per_atom": 19.09, "density_g_per_cm3": 8.73, "formation_energy_eV_per_atom": -0.932, "band_gap_eV": 0.0, "magnetic_order": "none"}, "notes_on_the_results": {"notes": ["Relaxed LaPd₂As₂: space group I4/mmm, 5 atoms in the primitive cell, 19.09 Å³ per atom, 8.73 g/cm³", "Neighbours: La has 8 As at 3.28 Å and 8 Pd at 3.36 Å [2 more As at 3.93 Å]. Pd has 4 As at 2.53 Å, 4 Pd at 3.04 Å and 4 La at 3.36 Å [PdAs₄ tetrahedron, angles 106 to 116°]. As has 1 As at 2.50 Å, 4 Pd at 2.53 Å and 4 La at 3.28 Å.", "Formation energy: −0.932 eV per atom, from double hcp La (space group P6_3/mmc), fcc Pd (space group Fm-3m) and grey As (space group R-3m).", "Magnetism: no moments. No lower state came from starting with parallel spins.", "Band gap (vdW-DF-cx): none, so it is a metal. The density of states at the Fermi level, averaged over about 0.1 eV, is 0.31 per eV per atom."]}, "run_times": {"this_calculation": ["VASP, vdW-DF-cx single point, 4 runs (5 atoms): from 36 s (75 k-points, spin-polarised, light settings) to 78 s (512 k-points) on 16 vCPUs (AMD EPYC), summing to 3.5 min.", "The learned potential PET-OMat, finite-difference Hessian to precondition DFT's relaxation (5 atoms): 12 s on 4 vCPUs (AMD EPYC).", "VASP, vdW-DF-cx relaxation (5 atoms, 200 k-points, 3 steps): 87 s on 16 vCPUs (AMD EPYC).", "VASP, vdW-DF-cx single point with band energies (5 atoms, 512 k-points, bands at 128 k-points): 1.8 min on 16 vCPUs (AMD EPYC).", "Together these used 1.8 vCPU-hours."]}}